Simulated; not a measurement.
{"formula": "YSc2Ag", "space_group": "P4mm", "property": "optical response and colour of a metal", "method": {"name": "r²SCAN", "program": "dft", "known_error": "In our tests on 21 metals, its reflectance near 633 nm missed the measured one by 4 percentage points in the median, but by 19 to 28 in copper, TiN and AuAl₂, and in an earlier test by 38 in VN."}, "notes": ["The spectrum is that of independent particles, without local fields or spin–orbit coupling. The free electrons' damping isn't calculated, but taken as 0.1 eV. The transitions between bands are smeared by 0.1 eV, and their lifetimes, which would smooth peaks and dips, are left out.", "A reflectance is a flat surface's at normal incidence, and the colour is that of its mirror reflection in daylight. They and ε are means over polarisations. The film is free-standing and has that mean ε, and the sunlight is AM1.5G. The sphere is far smaller than the wavelength, and a value for a range is a mean over photon energy.", "r²SCAN puts the filled d bands of Ag too high, so any transitions from them begin too low, in a true metal by some tenths of an eV. These are the figures of the magnetic order that is given, and can change much with that order. The plasma energy and colour can be far off if the moments are false.", "The lowest plasmon is taken as the first energy at which ε₁ rises through zero with an ε₂ under 2, or under 5 if that zero is sharp. The strongest peak of energy loss can lie far higher. Over 8 eV ε₁ often grazes zero, so the plasmon can be many eV wide, and another zero could have counted. Its energy hasn't been tested against measurement.", "The remaining notes are on the crystal's structure and ground state.", "r²SCAN can give a metal moments that are too large, or that the real one lacks, and can choose the wrong order."], "values": {"unscreened_plasma_energy_of_free_electrons_eV": 3.06, "least_unscreened_plasma_energy_over_polarisations_eV": 1.96, "polarisation_of_plasmon_and_onset": "across c", "lowest_plasmon_eV": 11.9, "interband_onset_eV": null, "reflectance_percent": {"450 nm": 46, "550 nm": 50, "633 nm": 53, "650 nm": 54}, "permittivity_at_633_nm": {"ε1": -3.3, "ε2": 14}, "interband_ε2": {"0.5 eV": 51, "0.75 eV": 34, "1 eV": 29, "1.25 eV": 24, "1.5 eV": 21, "2 eV": 13, "3 eV": 8.0, "5 eV": 4.2}, "plasmonic_quality_−ε1/ε2_at_633_nm": 0.24, "colour_CIELAB": {"L*": 76, "a*": 2, "b*": 4, "C*": 5}, "sunlight_absorbed_by_an_opaque_piece_percent": 45, "daylight_through_a_10_nm_film_percent": 35, "width_of_hyperbolic_range_eV": 0.0, "absorption_of_a_small_sphere_in_water_um2_per_um3": {"400 to 700 nm": 25, "700 to 1350 nm": 6.6}, "mean_interband_ε2_from_800_to_2500_nm": 30}, "structure": {"cell": {"a": 3.467, "c": 8.205}, "sites": [["Y", "1a", 0, 0, 0], ["Sc", "1a", 0, 0, 0.4374], ["Sc", "1b", 0.5, 0.5, 0.7004], ["Ag", "1b", 0.5, 0.5, 0.2453]], "relaxed_in": "r²SCAN", "starting_structure": "a calculated one from the Alexandria database"}, "ground_state": {"method": "r²SCAN", "program": "dft", "energy_above_hull_meV_per_atom": 63, "magnetic_order": "ferromagnetic"}, "notes_on_the_results": {"notes": ["The free electrons' plasma energy is 3.06 eV (3.5 across c and 2.0 along c). The plasmon is given for light polarised across c, where the crystal conducts best. That polarisation's ε₁ first rises through zero at 3.54 eV, but with an ε₂ of 6.5 that is too damped to count as a plasmon. The lowest zero that is sharp, or has little loss, is the plasmon at 11.90 eV.", "Up to 8 eV, the mean ε₂ of the transitions between bands has a local peak of 6.5 at 6.1 eV. For light polarised across c, the ε₂ of the transitions between bands is already over 1 at 0.3 eV, the lowest energy that is looked at, so no onset is given. A clear window, in which it stays under 1 just above the plasmon, is looked for only where the plasmon lies under 5 eV.", "Between 0.5 and 5 eV, a small sphere of it in water absorbs with its most prominent peak at 4.48 eV, where its cross-section for each volume is 79 μm² per μm³ and ε is −1.3 + 3.5i for the polarisation that absorbs most. The sphere's plasmon needs ε₁ near −3.5 and a small ε₂.", "From 4.80 eV to 5.41 eV, ε₁ is negative for one polarisation and positive for another, and that is the widest of several such stretches. But to count as hyperbolic it has to be larger in size than ε₂ in both, and no such range is 0.05 eV wide. Within that stretch it comes nearest at 5.28 eV, where ε is −0.19 + 4.5i across c and 1.7 + 3.4i along c."]}, "run_times": {"this_property": ["r²SCAN single point with independent-particle optics (4 atoms, 2,312 k-points, 1,156-point k-mesh for the optics, 73 bands, k·p interpolation between the k-points, spin-polarised): 2.1 min on 4 vCPUs (Intel Xeon)."]}}